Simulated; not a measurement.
{"material": "amorphous SiO₂/largely crystalline HfO₂ with an oxide layer of 75% Sm and 25% Ti", "family": "dipole layers between amorphous silica and largely crystalline hafnia", "design": {"dopant": "Ti", "codopant": "Sm", "share": 75}, "added_cations_1e14_per_cm2": {"Sm": 5.44, "Ti": 1.81}, "method": "Learned potentials made this structure. NEP89 quenched the two films, and PET-MAD relaxed them, and then, with every mass set to 25 u, melted the middle of the stack at 5000 K, held it at 3200 K for 4.5 ps, cooled it to 1400 K in 9 ps and then to 100 K, and relaxed it. r²SCAN in our DFT code at 500 eV (PAW, Γ point, dipole correction) then relaxed it for up to 12 steps, towards 0.12 eV/Å. Atoms tagged 0 stayed where the potentials put them, and those tagged 2 moved as one body. The undoped stacks' and crystalline oxides' values were calculated beforehand in our DFT code, with the same PAW files. A threshold shift is the vacuum step of a blank, which is the same stack with a layer of HfO₂, less this stack's. The learned potential is poor for open 4f shells, so it melted Y in place of Sm, and only the DFT relaxation tells the two apart. There Sm is trivalent, with its 4f electrons held in the core, so their levels are left out of the gap.", "check_against_measurements": "This method missed its check: for six elements, differences between mean shifts were 0.32 V off, where 0.25 was allowed and predicting no change gives 0.44. That supports a large change's direction, and not its size. The other quantities are unchecked. No measured shift was compared for Sm. Measured with Ti alone, in other stacks: about +0.25 V for 1 nm of its oxide (Maeng et al., Applied Physics Letters 96, 082905, 2010).", "limits": "There is no silicon channel, gate metal or fixed charge, and the layer was put at the interface by hand. The potentials have no explicit long-range electrostatics. PET-MAD's energies favour large dipoles more than r²SCAN's do, so it probably exaggerates differences between layers. The slab's free faces can set its gap. The melt's height is fixed by an assumed volume for each oxide, which the added thickness mostly repeats.", "note": "This is one small glass. Its step scatters from glass to glass by 0.6 to 1.2 V, depending on the layer, so only the mean of many is a prediction. A state's shares are as our DFT code divides it among the atoms, and another division would give other shares.", "caution": "Some of these results are doubtful; see the notes after them.", "zero_of_the_shifts": "The blank only adds HfO₂ to HfO₂, which should shift nothing, yet its vacuum step lies 0.26 ± 0.05 V from that of the stack with no layer, for an unknown cause. So the zero of these shifts is unsure by about that much, and those from the blank were mostly more negative than the measured ones.", "threshold_shift_of_all_cells_V": {"mean": -0.375, "standard_error": 0.073, "cells": 128, "mean_from_the_stack_with_no_layer": -0.11}, "r2SCAN": {"vacuum_step_hafnia_less_silica_eV": -1.577, "slab_gap_eV": 3.759, "highest_filled_state_shares": {"O": 0.95, "Si": 0.02, "Hf": 0.0, "Sm": 0.02, "Ti": 0.0}, "lowest_empty_state_shares": {"O": 0.21, "Si": 0.0, "Hf": 0.04, "Sm": 0.01, "Ti": 0.73}, "threshold_shift_V": 0.195, "largest_force_left_eV_per_angstrom": 0.091, "dopants": {"Sm": {"effective_coordination_number": 5.32, "oxygen_bond_angstrom": 2.34, "share_of_its_oxygens_on_Si": 0.52, "share_of_its_oxygens_on_Hf": 0.4}, "Ti": {"effective_coordination_number": 4.29, "oxygen_bond_angstrom": 1.875, "share_of_its_oxygens_on_Si": 0.1, "share_of_its_oxygens_on_Hf": 0.7}}, "Si_O_Si_bridges": 42, "oxygens_on_one_Si": 12, "O_O_bonds": 0}, "structure_from_the_learned_potentials": {"cell_angstrom": [10.5, 10.5, 29.0], "elements": "O O O O O O O O Si O Si O O O Si O Si O O Si O Si O O Si Si Si O O O Si O O O Si O Si O O O Si O O O O O O O O Si Si Si Si O Si O O O O Si O O Si O Si O Si O O O Si Si Hf O O Hf Hf O O O O Hf O O O O O Hf O Hf O O O O Hf O O Hf O Hf O Hf O O O O O O Hf O O O O Hf Hf Hf O Hf O O Hf O O O Hf O Hf O O O Hf Hf O O Hf O Hf O O O Hf O Hf O O Sm Sm O O O Ti O O O O Ti O O O Sm Sm O Sm Sm O", "tags": "001010101101101100101000000111100101010101101000101000101111001110101011212122221212212111121121211212122211222212112122112122122122112111121211111111111111111111111", "positions_angstrom": [[5.346, 7.885, 5.418], [6.791, 5.822, 5.819], [8.032, 9.859, 10.133], [0.037, 2.566, 6.634], [7.403, 4.537, 10.011], [3.437, 4.273, 8.053], [9.012, 4.521, 11.954], [1.665, 0.792, 5.666], [3.839, 8.781, 11.386], [9.388, 3.754, 16.987], [1.586, 2.216, 6.428], [6.914, 3.104, 12.514], [0.148, 9.035, 10.34], [2.336, 8.826, 7.164], [8.3, 0.751, 9.352], [1.918, 3.488, 10.057], [7.77, 0.373, 6.267], [4.191, 5.452, 5.794], [7.937, 2.04, 10.359], [1.474, 7.513, 7.641], [7.489, 2.907, 15.171], [8.383, 5.905, 6.088], [7.542, 0.557, 7.862], [5.347, 9.317, 7.614], [9.937, 8.491, 5.878], [5.214, 8.133, 8.729], [2.143, 9.734, 5.803], [10.273, 0.552, 11.97], [1.096, 9.171, 14.431], [4.056, 8.39, 9.82], [0.292, 0.169, 10.518], [5.153, 6.782, 7.814], [8.458, 3.424, 7.953], [1.877, 0.482, 10.311], [2.932, 2.97, 8.868], [6.615, 0.822, 14.046], [5.375, 6.476, 6.216], [7.343, 8.58, 12.24], [8.534, 5.994, 7.713], [2.296, 8.218, 11.607], [9.028, 3.075, 6.455], [8.426, 5.67, 15.354], [9.915, 5.031, 9.61], [8.937, 9.77, 5.968], [8.648, 7.053, 10.68], [9.098, 7.178, 5.341], [3.725, 9.862, 5.362], [1.899, 6.135, 6.861], [9.937, 0.819, 9.273], [8.52, 4.809, 8.824], [7.661, 8.375, 10.697], [2.922, 4.879, 6.622], [5.168, 9.394, 5.986], [10.449, 7.977, 7.332], [1.243, 7.844, 15.311], [0.84, 8.941, 5.099], [6.505, 7.92, 9.664], [3.541, 4.884, 11.626], [7.425, 9.522, 17.688], [2.427, 3.725, 11.629], [6.382, 10.398, 5.553], [2.355, 1.893, 7.814], [1.09, 7.788, 10.598], [3.979, 2.002, 9.719], [6.444, 2.422, 13.957], [8.192, 1.866, 5.758], [3.228, 1.152, 10.914], [2.261, 3.598, 5.83], [1.633, 7.198, 9.209], [8.988, 4.465, 5.604], [9.594, 5.783, 11.008], [7.793, 3.452, 11.206], [3.943, 2.473, 23.476], [9.219, 3.997, 19.702], [2.654, 4.226, 23.846], [3.076, 9.612, 19.874], [1.278, 4.225, 22.376], [0.156, 9.475, 22.08], [7.935, 5.968, 21.885], [7.93, 9.47, 21.885], [3.94, 0.86, 19.627], [3.94, 9.473, 23.477], [5.517, 4.586, 16.318], [5.409, 5.974, 22.078], [5.094, 7.723, 23.897], [6.671, 4.26, 20.191], [2.682, 9.473, 21.893], [5.397, 4.258, 18.378], [4.934, 2.802, 14.322], [0.314, 4.4, 18.446], [4.02, 4.258, 19.96], [7.9, 7.722, 23.838], [6.819, 0.708, 20.278], [5.986, 7.706, 15.534], [1.277, 7.726, 22.378], [9.812, 9.156, 19.183], [2.649, 0.723, 23.848], [0.642, 7.729, 18.467], [1.569, 7.684, 20.285], [3.946, 5.973, 23.474], [8.936, 1.051, 18.891], [6.529, 4.225, 22.371], [4.1, 7.942, 19.853], [10.34, 7.726, 23.901], [5.096, 4.224, 23.898], [2.652, 7.726, 23.849], [10.259, 0.67, 16.603], [1.428, 4.136, 20.174], [9.188, 9.473, 23.469], [2.685, 5.977, 21.892], [0.158, 2.476, 22.08], [5.404, 9.476, 22.081], [6.87, 2.727, 17.97], [9.19, 2.474, 23.47], [4.456, 6.585, 16.166], [0.335, 0.428, 18.577], [5.092, 0.725, 23.9], [2.85, 2.551, 19.624], [7.898, 0.726, 23.834], [10.338, 0.724, 23.898], [3.686, 3.471, 15.677], [7.22, 7.691, 20.1], [7.901, 4.227, 23.847], [10.411, 2.292, 14.565], [6.521, 0.725, 22.368], [7.932, 2.482, 21.886], [7.856, 9.566, 19.63], [0.161, 5.976, 22.085], [10.343, 4.223, 23.9], [1.431, 0.749, 20.263], [1.275, 0.725, 22.376], [9.19, 5.972, 23.472], [1.407, 4.055, 16.077], [3.61, 5.361, 14.828], [6.524, 7.725, 22.368], [8.322, 9.56, 15.07], [3.131, 6.174, 19.793], [4.409, 6.068, 18.112], [4.088, 10.392, 11.516], [2.684, 2.471, 21.894], [8.046, 5.827, 19.744], [5.406, 2.476, 22.08], [7.814, 2.482, 19.743], [9.697, 6.311, 18.716], [3.826, 3.092, 17.728], [8.0, 0.898, 16.571], [2.752, 6.263, 13.002], [2.767, 7.686, 15.94], [7.214, 5.553, 17.922], [0.472, 6.539, 11.484], [0.943, 2.245, 16.088], [4.528, 8.061, 12.643], [1.142, 2.381, 18.211], [0.066, 7.838, 16.496], [0.948, 6.525, 14.384], [7.746, 4.381, 16.391], [1.8, 9.485, 18.264], [1.719, 5.972, 18.297], [2.909, 2.214, 12.091], [6.203, 9.209, 13.807], [8.129, 7.808, 16.309], [2.549, 1.748, 15.6], [10.111, 0.09, 14.024], [10.407, 4.552, 14.35], [1.374, 4.281, 12.749]]}, "structure_after_r2SCAN": {"cell_angstrom": [10.5, 10.5, 29.0], "elements": "O O O O O O O O Si O Si O O O Si O Si O O Si O Si O O Si Si Si O O O Si O O O Si O Si O O O Si O O O O O O O O Si Si Si Si O Si O O O O Si O O Si O Si O Si O O O Si Si Hf O O Hf Hf O O O O Hf O O O O O Hf O Hf O O O O Hf O O Hf O Hf O Hf O O O O O O Hf O O O O Hf Hf Hf O Hf O O Hf O O O Hf O Hf O O O Hf Hf O O Hf O Hf O O O Hf O Hf O O Sm Sm O O O Ti O O O O Ti O O O Sm Sm O Sm Sm O", "tags": "001010101101101100101000000111100101010101101000101000101111001110101011212122221212212111121121211212122211222212112122112122122122112111121211111111111111111111111", "positions_angstrom": [[5.346, 7.885, 5.418], [6.791, 5.822, 5.819], [8.047, 9.9, 10.12], [0.037, 2.566, 6.634], [7.369, 4.565, 9.97], [3.437, 4.273, 8.053], [8.967, 4.566, 11.922], [1.665, 0.792, 5.666], [3.833, 8.802, 11.325], [9.373, 3.962, 16.81], [1.586, 2.216, 6.428], [6.844, 3.13, 12.398], [0.118, 9.078, 10.329], [2.336, 8.826, 7.164], [8.327, 0.774, 9.318], [1.87, 3.44, 10.025], [7.77, 0.373, 6.267], [4.191, 5.452, 5.794], [7.991, 2.076, 10.32], [1.474, 7.513, 7.641], [7.499, 3.232, 14.986], [8.383, 5.905, 6.088], [7.542, 0.557, 7.862], [5.347, 9.317, 7.614], [9.937, 8.491, 5.878], [5.214, 8.133, 8.729], [2.143, 9.734, 5.803], [10.308, 0.724, 11.811], [1.214, 9.204, 14.222], [4.02, 8.397, 9.767], [0.325, 0.216, 10.406], [5.153, 6.782, 7.814], [8.458, 3.424, 7.953], [1.926, 0.431, 10.202], [2.932, 2.97, 8.868], [6.696, 1.026, 14.182], [5.375, 6.476, 6.216], [7.435, 8.644, 12.24], [8.534, 5.994, 7.713], [2.283, 8.285, 11.552], [9.028, 3.075, 6.455], [8.348, 5.886, 15.261], [9.913, 5.024, 9.611], [8.937, 9.77, 5.968], [8.638, 7.076, 10.627], [9.098, 7.178, 5.341], [3.725, 9.862, 5.362], [1.899, 6.135, 6.861], [9.956, 0.814, 9.15], [8.52, 4.809, 8.824], [7.679, 8.42, 10.685], [2.922, 4.879, 6.622], [5.168, 9.394, 5.986], [10.449, 7.977, 7.332], [1.28, 7.926, 15.178], [0.84, 8.941, 5.099], [6.483, 7.974, 9.696], [3.563, 4.747, 11.576], [7.308, 9.799, 17.613], [2.38, 3.665, 11.595], [6.382, 10.398, 5.553], [2.355, 1.893, 7.814], [1.064, 7.836, 10.578], [3.998, 2.026, 9.713], [6.428, 2.598, 13.895], [8.192, 1.866, 5.758], [3.233, 1.138, 10.863], [2.261, 3.598, 5.83], [1.61, 7.206, 9.209], [8.988, 4.465, 5.604], [9.584, 5.82, 10.98], [7.781, 3.484, 11.146], [3.968, 2.672, 23.344], [9.246, 4.191, 19.543], [2.679, 4.426, 23.714], [3.089, 9.765, 19.741], [1.303, 4.424, 22.244], [0.181, 9.675, 21.947], [7.96, 6.168, 21.753], [7.955, 9.67, 21.753], [3.949, 1.019, 19.515], [3.965, 9.672, 23.344], [5.522, 4.725, 16.243], [5.434, 6.174, 21.946], [5.119, 7.923, 23.765], [6.698, 4.459, 20.071], [2.707, 9.673, 21.761], [5.401, 4.42, 18.308], [4.908, 2.928, 14.236], [0.336, 4.556, 18.271], [4.032, 4.409, 19.874], [7.925, 7.921, 23.705], [6.821, 0.935, 20.159], [5.954, 7.834, 15.495], [1.302, 7.926, 22.246], [9.777, 9.294, 18.969], [2.674, 0.923, 23.715], [0.666, 7.895, 18.316], [1.56, 7.862, 20.148], [3.971, 6.172, 23.342], [8.97, 1.227, 18.833], [6.554, 4.424, 22.239], [4.091, 8.086, 19.764], [10.366, 7.925, 23.769], [5.121, 4.423, 23.766], [2.677, 7.926, 23.717], [10.309, 0.766, 16.516], [1.454, 4.352, 20.029], [9.214, 9.672, 23.336], [2.711, 6.176, 21.76], [0.183, 2.675, 21.948], [5.43, 9.675, 21.949], [6.894, 2.933, 17.852], [9.215, 2.674, 23.337], [4.456, 6.704, 16.096], [0.341, 0.575, 18.464], [5.117, 0.924, 23.768], [2.854, 2.695, 19.519], [7.924, 0.926, 23.702], [10.364, 0.924, 23.766], [3.672, 3.581, 15.621], [7.269, 7.888, 19.958], [7.926, 4.426, 23.714], [10.363, 2.349, 14.508], [6.547, 0.925, 22.236], [7.957, 2.682, 21.753], [7.85, 9.795, 19.498], [0.186, 6.176, 21.953], [10.368, 4.422, 23.768], [1.452, 0.925, 20.143], [1.3, 0.924, 22.244], [9.215, 6.172, 23.339], [1.423, 4.133, 16.032], [3.602, 5.443, 14.799], [6.549, 7.924, 22.236], [8.312, 9.65, 14.995], [3.111, 6.312, 19.675], [4.412, 6.213, 18.034], [4.125, 10.404, 11.474], [2.709, 2.671, 21.762], [8.082, 6.021, 19.617], [5.431, 2.675, 21.948], [7.846, 2.676, 19.621], [9.68, 6.506, 18.508], [3.846, 3.22, 17.651], [7.973, 1.127, 16.361], [2.779, 6.271, 12.893], [2.784, 7.795, 15.848], [7.183, 5.771, 17.827], [0.449, 6.588, 11.47], [0.966, 2.327, 15.981], [4.548, 8.059, 12.546], [1.139, 2.531, 18.108], [0.112, 8.028, 16.348], [0.945, 6.577, 14.33], [7.683, 4.606, 16.295], [1.813, 9.65, 18.143], [1.722, 6.135, 18.143], [2.832, 2.145, 12.059], [6.162, 9.345, 13.773], [8.132, 7.946, 16.377], [2.567, 1.848, 15.468], [10.135, 0.12, 13.885], [10.25, 4.634, 14.279], [1.325, 4.274, 12.667]]}, "notes_on_the_results": {"known_limit": "Where our DFT code holds a lanthanide's 4f shell in the core, it uses pslibrary's PAW files with an added f projector. That projector was set by agreement with VASP, so a repeat in VASP isn't wholly independent. "}, "run_times": ["melt and quench of 2 cells with the learned potential PET-MAD, 64 runs (165 atoms): 2,816 to 5,030 s each on 4 vCPUs (AMD EPYC, Intel Xeon).", "r²SCAN relaxation in our DFT code, 128 runs (165 atoms): 167 to 1,316 s each on 16 vCPUs (AMD EPYC, Intel Xeon).", "HSE06 single point in our DFT code, 4 runs (165 atoms): 504 to 948 s each on 16 vCPUs (AMD EPYC, Intel Xeon)."]}